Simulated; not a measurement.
{"material": "amorphous SiO₂/largely crystalline HfO₂ with an oxide layer of 75% Sc and 25% In", "family": "dipole layers between amorphous silica and largely crystalline hafnia", "design": {"dopant": "Sc", "codopant": "In", "share": 25}, "added_cations_1e14_per_cm2": {"In": 1.81, "Sc": 5.44}, "method": "Learned potentials made this structure. NEP89 quenched the two films, and PET-MAD relaxed them, and then, with every mass set to 25 u, melted the middle of the stack at 5000 K, held it at 3200 K for 4.5 ps, cooled it to 1400 K in 9 ps and then to 100 K, and relaxed it. r²SCAN at 500 eV (PAW, Γ point, dipole correction) then relaxed it for up to 12 steps, towards 0.12 eV/Å. Atoms tagged 0 stayed where the potentials put them, and those tagged 2 moved as one body. The undoped stacks' and crystalline oxides' values were calculated beforehand in the DFT code, with the same PAW files. A threshold shift is the vacuum step of a blank, which is the same stack with a layer of HfO₂, less this stack's.", "check_against_measurements": "This method missed its check: for six elements, differences between mean shifts were 0.32 V off, where 0.25 was allowed and predicting no change gives 0.44. That supports a large change's direction, and not its size. The other quantities are unchecked. No measured shift was compared for In. Measured with Sc alone, in other stacks: −0.05 V for a whole film of its oxide, with fixed charge taken out (Adachi et al., ECS Transactions 11(4), 157, 2007).", "limits": "There is no silicon channel, gate metal or fixed charge, and the layer was put at the interface by hand. The potentials have no explicit long-range electrostatics. PET-MAD's energies favour large dipoles more than r²SCAN's do, so it probably exaggerates differences between layers. The slab's free faces can set its gap. The melt's height is fixed by an assumed volume for each oxide, which the added thickness mostly repeats.", "note": "This is one small glass. Its step scatters from glass to glass by 0.6 to 1.2 V, depending on the layer, so only the mean of many is a prediction. A state's shares are as the DFT code divides it among the atoms, and another division would give other shares.", "zero_of_the_shifts": "The blank only adds HfO₂ to HfO₂, which should shift nothing, yet its vacuum step lies 0.26 ± 0.05 V from that of the stack with no layer, for an unknown cause. So the zero of these shifts is unsure by about that much, and those from the blank were mostly more negative than the measured ones. This layer's mean shift is negative from the blank and positive from the stack with no layer, so the calculation doesn't show which way it moves a threshold.", "threshold_shift_of_all_cells_V": {"mean": -0.006, "standard_error": 0.071, "cells": 124, "mean_from_the_stack_with_no_layer": 0.261}, "r2SCAN": {"vacuum_step_hafnia_less_silica_eV": -1.686, "slab_gap_eV": 3.92, "highest_filled_state_shares": {"Si": 0.03, "O": 0.95, "Hf": 0.0, "Sc": 0.01, "In": 0.0}, "lowest_empty_state_shares": {"Si": 0.01, "O": 0.5, "Hf": 0.26, "Sc": 0.11, "In": 0.12}, "threshold_shift_V": -0.406, "largest_force_left_eV_per_angstrom": 0.112, "dopants": {"In": {"effective_coordination_number": 4.25, "oxygen_bond_angstrom": 2.071, "share_of_its_oxygens_on_Si": 0.11, "share_of_its_oxygens_on_Hf": 0.67}, "Sc": {"effective_coordination_number": 4.35, "oxygen_bond_angstrom": 2.033, "share_of_its_oxygens_on_Si": 0.39, "share_of_its_oxygens_on_Hf": 0.65}}, "Si_O_Si_bridges": 42, "oxygens_on_one_Si": 12, "O_O_bonds": 0}, "structure_from_the_learned_potentials": {"cell_angstrom": [10.5, 10.5, 29.0], "elements": "Si O Si Si Si O O O O Si O O Si O O O O O Si O O Si O O Si Si O Si O Si O O O O Si O O Si O Si O O O Si Si O Si Si Si O Si O O O Si O O O O O O O O Si O O O O O Si O O O Hf Hf Hf Hf Hf Hf O Hf O Hf O O O O O Hf Hf O O O O Hf O O O Hf O O O O O Hf O O O O Hf Hf Hf Hf O O O O O O O O Hf O Hf O O O Hf O O O O Hf O O O O Hf O Hf O O Hf O O Sc O O O Sc O O Sc O O O O Sc In O O In Sc Sc", "tags": "11110110001110111110001100100110001001000111100100111100011001000011011112122121111121212221122221111212121121221211221111211221112211222222122211111111111111111111", "positions_angstrom": [[0.872, 0.313, 13.072], [10.15, 1.293, 12.547], [7.523, 8.739, 12.123], [2.213, 7.108, 9.575], [8.864, 7.868, 6.502], [1.862, 1.01, 14.159], [1.349, 5.767, 9.887], [5.533, 2.681, 6.839], [7.373, 4.471, 6.199], [2.384, 2.802, 9.054], [1.705, 10.411, 11.738], [9.429, 4.409, 10.393], [5.657, 4.967, 11.857], [10.433, 10.126, 8.73], [4.075, 9.921, 10.596], [8.962, 1.278, 10.001], [9.451, 7.154, 10.399], [3.287, 1.744, 9.849], [8.1, 7.403, 9.576], [9.747, 3.645, 5.55], [7.304, 3.575, 8.643], [9.928, 2.061, 5.93], [4.727, 5.95, 12.715], [0.36, 9.448, 13.822], [4.35, 5.27, 8.959], [6.373, 3.944, 7.349], [2.34, 7.986, 10.91], [0.784, 9.171, 7.718], [3.167, 4.187, 8.84], [0.801, 5.159, 13.709], [1.946, 4.541, 14.657], [6.188, 0.344, 5.82], [8.029, 0.079, 7.666], [1.421, 7.861, 8.403], [0.571, 4.535, 10.526], [2.064, 2.247, 7.591], [4.922, 0.519, 8.173], [6.081, 2.003, 12.0], [10.311, 8.581, 6.581], [8.949, 4.845, 6.332], [3.718, 6.763, 9.038], [3.56, 6.548, 17.866], [8.216, 10.178, 11.953], [8.412, 4.65, 9.126], [4.551, 0.738, 9.756], [1.906, 10.106, 7.034], [2.13, 1.106, 6.458], [8.813, 1.105, 11.607], [5.07, 1.144, 6.673], [5.334, 5.141, 7.69], [2.918, 9.33, 11.603], [3.356, 8.936, 13.128], [5.822, 1.445, 10.486], [7.47, 5.91, 9.416], [7.746, 10.481, 6.06], [3.649, 1.097, 5.874], [9.071, 6.394, 5.826], [5.147, 4.971, 10.316], [7.747, 2.228, 12.181], [9.815, 1.931, 7.559], [0.899, 1.515, 5.459], [6.289, 8.888, 13.2], [9.45, 4.824, 7.889], [9.256, 0.728, 8.498], [8.181, 7.773, 7.986], [7.981, 8.925, 5.62], [5.543, 0.952, 13.045], [7.231, 5.269, 12.052], [8.751, 1.072, 5.343], [0.257, 8.075, 14.715], [7.123, 8.29, 10.568], [1.111, 3.124, 9.996], [1.555, 8.214, 15.753], [7.016, 9.205, 23.228], [5.186, 8.125, 17.108], [8.766, 6.621, 22.129], [5.263, 1.369, 22.127], [3.674, 5.375, 19.451], [5.264, 6.618, 22.13], [6.952, 6.871, 17.811], [7.04, 5.678, 19.417], [4.638, 8.927, 15.294], [0.423, 4.187, 16.29], [0.006, 0.946, 18.096], [1.763, 10.5, 23.598], [3.179, 3.501, 19.058], [0.019, 5.212, 21.65], [1.739, 6.213, 19.861], [0.015, 9.208, 23.229], [1.764, 6.619, 22.134], [0.011, 10.462, 21.645], [1.754, 0.984, 20.062], [5.621, 4.451, 18.516], [3.512, 10.457, 21.643], [0.015, 3.956, 23.231], [7.016, 2.482, 21.839], [1.762, 2.806, 23.654], [4.44, 3.272, 16.405], [8.883, 2.377, 18.333], [8.451, 4.216, 19.052], [8.854, 6.544, 19.995], [8.766, 8.057, 23.656], [9.326, 3.015, 16.452], [5.264, 10.498, 23.6], [6.903, 0.084, 19.511], [0.016, 7.738, 21.839], [9.972, 4.51, 14.428], [8.782, 1.208, 20.044], [8.762, 10.498, 23.604], [3.57, 10.156, 19.422], [8.766, 1.37, 22.128], [3.515, 9.205, 23.227], [10.441, 10.007, 19.488], [1.764, 8.059, 23.657], [5.15, 1.196, 20.017], [5.371, 3.412, 12.323], [7.016, 10.455, 21.643], [3.514, 7.732, 21.842], [5.393, 9.251, 19.053], [8.437, 9.384, 19.12], [3.463, 1.084, 18.024], [6.043, 10.496, 14.737], [0.014, 2.49, 21.836], [1.785, 2.14, 18.446], [10.439, 8.438, 18.126], [7.016, 7.732, 21.84], [8.762, 5.248, 23.6], [1.81, 7.732, 17.83], [7.597, 1.114, 14.993], [4.241, 0.865, 15.326], [5.265, 2.806, 23.653], [3.511, 5.205, 21.647], [10.388, 5.36, 19.443], [5.267, 6.457, 20.089], [7.012, 5.206, 21.645], [3.514, 2.483, 21.84], [5.262, 5.247, 23.603], [3.513, 3.954, 23.23], [8.766, 2.806, 23.656], [1.762, 1.371, 22.125], [0.302, 3.527, 18.682], [5.265, 8.057, 23.654], [7.015, 3.954, 23.228], [1.764, 5.249, 23.61], [1.706, 2.684, 16.466], [8.325, 2.869, 14.58], [7.069, 4.102, 15.064], [9.405, 7.847, 15.497], [5.234, 6.665, 15.633], [4.968, 2.486, 18.248], [6.744, 9.333, 16.556], [3.319, 9.091, 17.456], [4.863, 7.543, 13.783], [1.861, 9.005, 19.523], [8.511, 7.731, 12.861], [0.649, 4.763, 12.144], [6.978, 1.644, 18.148], [8.984, 6.092, 12.061], [8.482, 8.321, 17.239], [0.592, 6.774, 13.714], [0.504, 5.834, 17.486], [5.734, 4.857, 16.296], [3.179, 2.548, 15.082], [2.909, 9.832, 15.132]]}, "structure_after_r2SCAN": {"cell_angstrom": [10.5, 10.5, 29.0], "elements": "Si O Si Si Si O O O O Si O O Si O O O O O Si O O Si O O Si Si O Si O Si O O O O Si O O Si O Si O O O Si Si O Si Si Si O Si O O O Si O O O O O O O O Si O O O O O Si O O O Hf Hf Hf Hf Hf Hf O Hf O Hf O O O O O Hf Hf O O O O Hf O O O Hf O O O O O Hf O O O O Hf Hf Hf Hf O O O O O O O O Hf O Hf O O O Hf O O O O Hf O O O O Hf O Hf O O Hf O O Sc O O O Sc O O Sc O O O O Sc In O O In Sc Sc", "tags": "11110110001110111110001100100110001001000111100100111100011001000011011112122121111121212221122221111212121121221211221111211221112211222222122211111111111111111111", "positions_angstrom": [[0.78, 0.332, 12.942], [10.062, 1.336, 12.474], [7.429, 8.76, 12.07], [2.201, 7.085, 9.551], [8.864, 7.868, 6.502], [1.79, 1.025, 14.001], [1.31, 5.754, 9.783], [5.533, 2.681, 6.839], [7.373, 4.471, 6.199], [2.384, 2.802, 9.054], [1.585, 10.4, 11.599], [9.409, 4.416, 10.398], [5.609, 4.967, 11.846], [10.433, 10.126, 8.73], [4.015, 9.91, 10.549], [8.909, 1.295, 9.972], [9.424, 7.164, 10.413], [3.258, 1.739, 9.865], [8.088, 7.407, 9.568], [9.747, 3.645, 5.55], [7.304, 3.575, 8.643], [9.928, 2.061, 5.93], [4.641, 5.968, 12.635], [0.216, 9.496, 13.69], [4.35, 5.27, 8.959], [6.373, 3.944, 7.349], [2.307, 7.944, 10.901], [0.784, 9.171, 7.718], [3.167, 4.187, 8.84], [0.761, 5.233, 13.584], [1.871, 4.621, 14.566], [6.188, 0.344, 5.82], [8.029, 0.079, 7.666], [1.421, 7.861, 8.403], [0.552, 4.536, 10.46], [2.064, 2.247, 7.591], [4.922, 0.519, 8.173], [5.992, 2.023, 11.951], [10.311, 8.581, 6.581], [8.949, 4.845, 6.332], [3.718, 6.763, 9.038], [3.388, 6.561, 17.665], [8.113, 10.209, 11.92], [8.402, 4.657, 9.122], [4.516, 0.733, 9.735], [1.906, 10.106, 7.034], [2.13, 1.106, 6.458], [8.719, 1.125, 11.562], [5.07, 1.144, 6.673], [5.334, 5.141, 7.69], [2.825, 9.342, 11.526], [3.233, 9.0, 13.066], [5.78, 1.472, 10.437], [7.463, 5.914, 9.411], [7.746, 10.481, 6.06], [3.649, 1.097, 5.874], [9.071, 6.394, 5.826], [5.16, 4.942, 10.293], [7.656, 2.256, 12.128], [9.815, 1.931, 7.559], [0.899, 1.515, 5.459], [6.177, 8.907, 13.12], [9.45, 4.824, 7.889], [9.256, 0.728, 8.498], [8.181, 7.773, 7.986], [7.981, 8.925, 5.62], [5.437, 0.941, 12.945], [7.178, 5.249, 12.054], [8.751, 1.072, 5.343], [0.124, 8.121, 14.571], [7.075, 8.302, 10.516], [1.075, 3.116, 9.944], [1.413, 8.257, 15.609], [6.834, 9.225, 22.991], [5.02, 8.131, 16.976], [8.584, 6.641, 21.892], [5.082, 1.389, 21.89], [3.505, 5.372, 19.228], [5.082, 6.638, 21.894], [6.784, 6.856, 17.61], [6.868, 5.656, 19.216], [4.519, 8.975, 15.194], [0.296, 4.21, 16.11], [-0.168, 0.953, 17.856], [1.581, 10.52, 23.361], [3.002, 3.506, 18.819], [-0.163, 5.232, 21.413], [1.568, 6.227, 19.64], [-0.166, 9.228, 22.992], [1.582, 6.639, 21.897], [-0.17, 10.482, 21.408], [1.571, 1.008, 19.833], [5.448, 4.443, 18.33], [3.331, 10.477, 21.406], [-0.166, 3.976, 22.994], [6.834, 2.502, 21.602], [1.581, 2.826, 23.418], [4.314, 3.332, 16.185], [8.715, 2.38, 18.07], [8.299, 4.216, 18.827], [8.673, 6.548, 19.764], [8.584, 8.077, 23.419], [9.214, 3.03, 16.218], [5.082, 10.518, 23.363], [6.729, 0.094, 19.257], [-0.166, 7.758, 21.602], [9.886, 4.592, 14.225], [8.611, 1.238, 19.804], [8.581, 10.518, 23.367], [3.386, 10.178, 19.218], [8.584, 1.39, 21.892], [3.334, 9.225, 22.99], [10.262, 10.041, 19.278], [1.583, 8.079, 23.421], [4.98, 1.219, 19.783], [5.282, 3.42, 12.328], [6.835, 10.475, 21.406], [3.332, 7.752, 21.605], [5.207, 9.252, 18.908], [8.271, 9.381, 18.97], [3.285, 1.088, 17.794], [5.924, 10.534, 14.649], [-0.167, 2.51, 21.599], [1.617, 2.145, 18.202], [10.266, 8.466, 17.944], [6.834, 7.752, 21.603], [8.58, 5.268, 23.364], [1.632, 7.738, 17.679], [7.457, 1.178, 14.894], [4.131, 0.909, 15.212], [5.083, 2.826, 23.416], [3.329, 5.225, 21.41], [10.204, 5.357, 19.22], [5.093, 6.468, 19.859], [6.831, 5.226, 21.408], [3.332, 2.503, 21.603], [5.081, 5.267, 23.366], [3.332, 3.974, 22.994], [8.585, 2.826, 23.42], [1.58, 1.391, 21.888], [0.144, 3.551, 18.41], [5.083, 8.077, 23.417], [6.833, 3.974, 22.992], [1.583, 5.269, 23.373], [1.57, 2.696, 16.239], [8.197, 2.907, 14.388], [7.009, 4.196, 14.913], [9.273, 7.86, 15.345], [5.057, 6.698, 15.491], [4.794, 2.491, 18.001], [6.598, 9.384, 16.494], [3.156, 9.102, 17.311], [4.72, 7.588, 13.675], [1.676, 9.023, 19.351], [8.404, 7.752, 12.818], [0.753, 4.758, 12.054], [6.809, 1.664, 17.908], [8.921, 6.1, 12.083], [8.327, 8.303, 17.082], [0.496, 6.839, 13.556], [0.333, 5.877, 17.293], [5.629, 4.901, 16.114], [3.073, 2.577, 14.88], [2.792, 9.877, 15.052]]}, "run_times": ["melt and quench of 2 cells with the learned potential PET-MAD, 64 runs (164 atoms): 2,433 to 5,319 s each on 4 vCPUs (AMD EPYC, Intel Xeon).", "r²SCAN relaxation, 126 runs (164 atoms): 102 to 1,076 s each on 16 vCPUs (AMD EPYC, Intel Xeon).", "HSE06 single point, 4 runs (164 atoms): 652 to 1,494 s each on 16 vCPUs (AMD EPYC, Intel Xeon)."]}